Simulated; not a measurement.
{"formula": "Ba3Ni2Sn7", "space_group": "Cmmm", "property": "relaxed structure and formation energy", "method": {"name": "r²SCAN", "program": "dft", "known_error": "On alloys and other crystals with few anions or none in our tests, it missed measured formation enthalpies by 0.05 eV per atom and volumes by 1.5% on average. Its competing phases and elements may have used any of our builds. Put on one zero, their energies agreed within 0.13 meV per atom in nine of ten, but about one magnetic run in fifty ended in another state."}, "notes": ["A learned potential took the relaxation's first steps, and DFT finished it. No distortion of lower symmetry was looked for, except any that an order of spins or orbitals brings, so the crystal may be unstable against one.", "The values with spin–orbit coupling rest on a further run, with no atom moved. All the others leave it out.", "The hull is built from a list of measured and predicted phases of these elements, in the same method. Most of those were relaxed by a learned potential and then loosely by DFT, which in a few left the potential's cell as it was.", "In our tests the cohesive energies of 22 transition metals missed by 0.4 eV per atom on average, and a compound carries its elements' errors in proportion.", "The states at the Fermi level are averaged over about 0.1 eV.", "A label such as Ba1 counts that element's sites, in the structure's order.", "The formation energy is relative to bcc Ba, ferromagnetic fcc Ni and grey Sn.", "Our list of phases has no other structure of this formula, so none was compared.", "r²SCAN puts grey tin, the reference for Sn, about 0.1 eV per atom too far below white tin, the metal (against the real difference in Mehl et al., arXiv:2010.07168). So a metal's formation energy can be about 0.1 eV too high for each Sn atom, as our fit to measured intermetallics also finds, with a wide scatter. That changes its energy above the hull only where elemental Sn is a competing phase."], "structure": {"cell": {"a": 4.729, "b": 28.673, "c": 4.883}, "sites": [["Ba", "2a", 0, 0, 0], ["Ba", "4j", 0, 0.3164, 0.5], ["Ni", "4i", 0, 0.1278, 0], ["Sn", "2c", 0.5, 0, 0.5], ["Sn", "4i", 0, 0.2185, 0], ["Sn", "4i", 0, 0.4092, 0], ["Sn", "4j", 0, 0.0889, 0.5]], "relaxed_in": "r²SCAN", "before_relaxation": {"source": "a calculated one from the Alexandria database", "space_group": "Cmmm", "cell": {"a": 4.777, "b": 28.871, "c": 4.903}, "sites": [["Ba", "2a", 0, 0, 0], ["Ba", "4j", 0, 0.3162, 0.5], ["Ni", "4i", 0, 0.1279, 0], ["Sn", "2c", 0.5, 0, 0.5], ["Sn", "4i", 0, 0.2184, 0], ["Sn", "4i", 0, 0.4097, 0], ["Sn", "4j", 0, 0.0889, 0.5]]}}, "values": {"formation_energy_eV_per_atom": -0.463, "energy_above_hull_meV_per_atom": 108, "cohesive_energy_eV_per_atom": 3.65, "band_gap_eV": 0.0, "states_at_fermi_level_per_eV_per_atom": 0.61, "unenhanced_sommerfeld_coefficient_mJ_per_K2_per_mol_of_atoms": 1.43, "density_g_per_cm3": 6.82, "volume_Å3_per_atom": 27.59, "magnetic_order": "none", "formation_energy_with_spin_orbit_eV_per_atom": -0.464, "band_gap_with_spin_orbit_eV": 0.0, "states_at_fermi_level_with_spin_orbit_per_eV_per_atom": 0.59, "dimensions_of_bonding": 3, "is_polar": false, "nearest_neighbours_Å": {"Ni–Sn": 2.59, "Ba–Sn": 3.4}, "neighbours": {"Ba1": "12 Sn (4 at 3.40, 4 at 3.52 and 4 at 3.53 Å) and 2 Ni at 3.66 Å", "Ba2": "10 Sn at 3.54 to 3.72 Å and 4 Ni at 3.76 Å", "Ni": "5 Sn (2 at 2.59, 1 at 2.60 and 2 at 2.68 Å) and 5 Ba (1 at 3.66 and 4 at 3.76 Å)", "Sn1": "4 Ba at 3.40 Å and 8 Sn (4 at 3.48 and 4 at 3.57 Å) [cuboctahedron]", "Sn2": "1 Ni at 2.60 Å, 2 Sn at 2.98 Å and 6 Ba (4 at 3.54 and 2 at 3.72 Å)", "Sn3 and Sn4": "2 Ni at 2.59 to 2.68 Å (131 to 132° apart), 6 Sn at 3.40 to 3.57 Å and 4 Ba at 3.52 to 3.61 Å"}, "lowest_mixture_of_other_formulas": [{"formula": "BaSn2", "space_group": "P-3m1", "share_of_atoms": 0.667, "formation_energy_eV_per_atom": -0.696, "structure_is_from": "the Materials Project"}, {"formula": "Ni3Sn2", "space_group": "Pnma", "share_of_atoms": 0.278, "formation_energy_eV_per_atom": -0.215, "structure_is_from": "the Materials Project"}, {"formula": "BaSn", "space_group": "Cmcm", "share_of_atoms": 0.056, "formation_energy_eV_per_atom": -0.846, "structure_is_from": "the Materials Project"}], "energy_above_that_mixture_meV_per_atom": 108}, "notes_on_the_results": {"notes": ["No lower state came from starting with parallel or opposed spins."]}, "run_times": {"relaxation_and_ground_state": ["The learned potential PET-OMat, first guess at the structure, which DFT may not use (12 atoms): 7 s on 4 vCPUs (Intel Xeon).", "r²SCAN single point, 4 runs (12 atoms): from 12 s (120 k-points, light settings) to 28 s (192 k-points, light settings) on 4 vCPUs (Intel Xeon), summing to 88 s.", "r²SCAN single point, 10 runs: from 10 s (24 atoms, 60 k-points, spin-polarised, light settings) to 58 s (24 atoms, 96 k-points, spin-polarised, light settings) on 16 vCPUs, summing to 3.7 min.", "r²SCAN relaxation (12 atoms, 120 k-points, 6 steps): 28 s on 16 vCPUs (Intel Xeon).", "r²SCAN single point with band energies (12 atoms, 160 k-points, bands at 150 k-points): 31 s on 16 vCPUs (Intel Xeon).", "r²SCAN single point with density of states (12 atoms, 72 k-points, 576-point k-mesh for the density of states): 24 s on 16 vCPUs (Intel Xeon).", "r²SCAN+SOC single point with density of states (12 atoms, 72 k-points, 576-point k-mesh for the density of states): 65 s on 16 vCPUs (Intel Xeon).", "Together these used 1.8 vCPU-hours."]}}